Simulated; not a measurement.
{"formula": "BaSO4", "space_group": "Pnma", "property": "the elastic constants, and the bulk, shear and Young's moduli, in HSE06", "method": {"name": "small strains in HSE06, starting from the crystal as relaxed in HSE06", "program": "dft", "run_in": "HSE06", "as_run": ["The DFT code strained the relaxed crystal in HSE06. Its stresses are corrected for a coarse k-mesh by runs of r²SCAN."], "in_general": "The crystal is relaxed in HSE06, with D3 dispersion if its ground state is in HSE06+D3 or has layers, chains or molecules, and strained slightly along each independent direction, in its magnetic order. Each cell's atoms are relaxed on a coarse k-mesh, and r²SCAN's change of stress on a fine one corrects for that, except in magnetic, correlated or nearly gapless insulators. The moduli are Hill's means at 0 K. The DFT code relaxes the crystal and each strained cell's atoms, and gives the stresses. Our own scripts combine them and fit the constants."}, "notes": ["The DFT code strained the relaxed crystal in HSE06. Its stresses are corrected for a coarse k-mesh by runs of r²SCAN."], "caution": "Some of these results are doubtful; see the notes after them.", "structure": {"cell": {"a": 8.91, "b": 5.509, "c": 7.199}, "sites": [["Ba", "4c", 0.1855, 0.25, 0.1568], ["S", "4c", 0.062, 0.25, 0.6897], ["O", "4c", 0.1816, 0.25, 0.5487], ["O", "4c", 0.4121, 0.25, 0.8925], ["O", "8d", 0.0799, 0.032, 0.8093]], "relaxed_in": "HSE06", "starting_structure": "a measured one from the Crystallography Open Database"}, "values": {"bulk_modulus_in_HSE06_in_GPa": 53, "shear_modulus_in_HSE06_in_GPa": 16, "Young's_modulus_in_HSE06_in_GPa": 43}, "notes_on_the_results": {"notes": ["Elastic constants in GPa (atoms relaxed under strains of about 1%, x along a and y in the plane of a and b): C₁₁ = 88.3, C₁₂ = 44.3, C₁₃ = 35.2, C₂₂ = 73.2, C₂₃ = 31.6, C₃₃ = 100, C₄₄ = 3.7, C₅₅ = 26.9, C₆₆ = 19.3.", "A polycrystal, by Hill's mean: bulk modulus 53.4 GPa, shear modulus 15.7 GPa, Young's modulus 42.8 GPa, Poisson's ratio 0.37. The crystal is so anisotropic that the mean is only a rough guide, since Reuss's and Voigt's bounds put the shear modulus between 11.3 and 20.0 GPa.", "Held at the hybrid's lattice and not its own, and with its atoms relaxed, r²SCAN gives a bulk modulus of 54.4 GPa and a shear modulus of 18.3 GPa."]}, "run_times": {"this_calculation": ["r²SCAN relaxation in a fixed cell for the elastic constants, 7 runs (24 atoms, 48 k-points): from 24 s (6 steps) to 60 s (7 steps) on 16 vCPUs, summing to 5.1 min.", "HSE06 relaxation in a fixed cell for the elastic constants, 6 runs (24 atoms, 12 k-points): from 1.8 min (4 steps) to 4.9 min (9 steps) on 16 vCPUs, summing to 19 min.", "r²SCAN single point for the elastic constants, 12 runs (24 atoms): from 5 s (12 k-points) to 15 s (48 k-points) on 4 vCPUs (AMD EPYC), summing to 2.0 min.", "Together these used 6.4 vCPU-hours."]}}